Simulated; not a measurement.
{"formula": "KPb2SbCl8", "space_group": "P2/m", "property": "refractive index and optical absorption", "method": {"name": "r²SCAN+rVV10 by independent particles, moved to HSE06's gap, without excitons, local fields, phonons or spin–orbit coupling", "program": "dft", "known_error": "In our tests on 54 crystals with direct gaps over 1.2 eV, it missed the refractive index measured below the gap by 3% on average, while Abbe numbers were about a quarter too high, and absorption near the edge was often only half the measured."}, "notes": ["If p, d or f levels of Pb and Sb form a band edge, spin–orbit coupling mixes them, which can brighten a weak or forbidden transition, though not one that parity forbids, and can shrink the spread between polarisations.", "The onsets share the error of HSE06's gap. In our tests on ten halides of Tl or Pb, HSE06 without spin–orbit coupling missed the measured gap by 0.3 eV on average, either way.", "If this is a halide perovskite, its gap with the coupling is far too narrow: in our tests by 0.5 eV with germanium, and in static cubic cells by 1.1 to 2.1 with tin and 1.5 with lead.", "The remaining notes are on the crystal's structure and ground state.", "Without spin–orbit coupling, the gap in r²SCAN+rVV10 of a halide of Tl or Pb is typically about 10% too narrow.", "With spin–orbit coupling a gap in r²SCAN+rVV10 is usually too narrow, so it needn't be nearer the real one than the gap without."], "caution": "Some of these results are doubtful; see the notes after them.", "structure": {"cell": {"a": 6.482, "b": 8.695, "c": 6.632, "beta": 90.48}, "sites": [["K", "1a", 0, 0, 0], ["Pb", "2l", 0.5, 0.2493, 0.5], ["Sb", "1b", 0, 0.5, 0], ["Cl", "2m", 0.2599, 0, 0.6251], ["Cl", "2n", 0.2268, 0.5, 0.6649], ["Cl", "4o", 0.2464, 0.2809, 0.1418]], "relaxed_in": "r²SCAN+rVV10", "starting_structure": "a calculated one from the Alexandria database"}, "values": {"refractive_index_at_long_wavelengths": 2.02, "electronic_permittivity": 4.06, "refractive_index_at_589_nm": 2.12, "refractive_index_at_589_nm_by_polarisation": {"at 34° from c": 2.09, "along b": 2.1, "at 35° from a": 2.15}, "birefringence_at_long_wavelengths": 0.049, "birefringence_at_589_nm": 0.057, "abbe_number": 13, "onset_of_direct_absorption_at_1_per_μm_eV": 3.51, "onset_above_band_gap_eV": 0.41, "onset_of_direct_absorption_at_10_per_μm_eV": 3.62, "direct_absorption_at_589_nm_per_μm": 0, "efficiency_of_an_ideal_solar_cell_0.5_μm_thick_by_direct_absorption_percent": 1.0}, "ground_state": {"method": "r²SCAN+rVV10", "program": "dft", "energy_above_hull_meV_per_atom": 76, "magnetic_order": "none"}, "notes_on_the_results": {"notes": ["Every transition is moved up by 0.47 eV, which makes the least direct gap 3.51 eV, as in HSE06. The band gap in HSE06 is 3.10 eV, and without phonons nothing is absorbed between the two.", "The transition across r²SCAN+rVV10's least direct gap, at Γ, is weak: its Kane energy 2|p|²/m is 0.92 eV, as a mean over polarisations. The first transition at that point whose mean Kane energy is 1 eV or more lies 0.36 eV higher.", "Some polarisation reaches 1 per μm at 3.51 eV, and at 3.67 eV all of them do, a spread of 0.16 eV. The first polarisation lies at 44° from c and the last along b, 90° apart.", "Up to 11 eV, the mean ε₂, smoothed by 0.1 eV, has peaks of 3.5 at 4.5 eV and 6.5 at 6.0 eV.", "Sunlight (AM1.5G) offers 1.3 mA/cm² above the band gap of 3.10 eV, of which a film 500 nm thick on a mirror, with no reflection at its front, absorbs 0.4 by direct transitions. With only the radiative loss of a perfect absorber with that gap, a film's efficiency would be 1.0%. With so indirect a gap a real film also absorbs with a phonon's help, as silicon does, and could be far more efficient.", "Spin–orbit coupling, which is left out, narrows the least direct gap by 0.49 eV, and may move the onsets by as much. A solar cell's efficiency could be far from this one."]}, "run_times": {"this_property": ["HSE06 single point with band energies (12 atoms, 36 k-points, bands at 5 k-points): 11 s on 16 vCPUs (AMD EPYC).", "r²SCAN+rVV10 single point with independent-particle optics (12 atoms, 54 k-points, 120 bands, k·p interpolation between the k-points): 94 s on 4 vCPUs (Intel Xeon).", "r²SCAN+rVV10 single point with independent-particle optics (12 atoms, 54 k-points, 1 k-point for the optics, 28 empty bands): 47 s on 4 vCPUs (Intel Xeon).", "Together these used 12 vCPU-minutes."]}}